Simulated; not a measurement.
{"formula": "VAgAl2", "space_group": "P4/mmm", "property": "relaxed structure and formation energy", "method": {"name": "r²SCAN", "program": "dft", "known_error": "On magnetic metals in our tests, it missed measured formation enthalpies by 0.08 eV per atom and volumes by 2% on average. Its competing phases and elements may have used any of our builds. Put on one zero, their energies agreed within 0.13 meV per atom in nine of ten, but about one magnetic run in fifty ended in another state."}, "notes": ["A learned potential took the relaxation's first steps, and DFT finished it. No distortion of lower symmetry was looked for, except any that an order of spins or orbitals brings, so the crystal may be unstable against one.", "In our tests the cohesive energies of 22 transition metals missed by 0.4 eV per atom on average, and a compound carries its elements' errors in proportion.", "The states at the Fermi level are averaged over about 0.1 eV.", "The formation energy is relative to bcc V, fcc Ag and fcc Al.", "Our list of phases has no other structure of this formula, so none was compared."], "caution": "Some of these results are doubtful; see the notes after them.", "structure": {"cell": {"a": 2.761, "c": 7.983}, "sites": [["V", "1a", 0, 0, 0], ["Ag", "1b", 0, 0, 0.5], ["Al", "2h", 0.5, 0.5, 0.2351]], "relaxed_in": "r²SCAN", "before_relaxation": {"source": "a calculated one from the Alexandria database", "space_group": "P4/mmm", "cell": {"a": 2.785, "c": 7.98}, "sites": [["V", "1a", 0, 0, 0], ["Ag", "1b", 0, 0, 0.5], ["Al", "2h", 0.5, 0.5, 0.2327]]}}, "values": {"formation_energy_eV_per_atom": -0.163, "energy_above_hull_meV_per_atom": 93, "cohesive_energy_eV_per_atom": 3.84, "band_gap_eV": 0.0, "states_at_fermi_level_per_eV_per_atom": 0.29, "unenhanced_sommerfeld_coefficient_mJ_per_K2_per_mol_of_atoms": 0.69, "density_g_per_cm3": 5.81, "volume_Å3_per_atom": 15.21, "magnetic_order": "antiferromagnetic", "kind_of_order_is_decided_in_this_method": true, "net_moment_μB_per_formula_unit": 0.0, "dimensions_of_bonding": 3, "is_polar": false, "nearest_neighbours_Å": {"V–Al": 2.71, "Ag–Ag": 2.76}, "neighbours": {"V": "8 Al at 2.71 Å and 4 V at 2.76 Å [cuboctahedron]", "Ag": "4 Ag at 2.76 Å and 8 Al at 2.88 Å [cuboctahedron]", "Al": "4 V at 2.71 Å, 4 Al at 2.76 Å and 4 Ag at 2.88 Å [cuboctahedron]"}, "shortest_distances_of_other_pairs_Å": {"V–Ag": 3.99}, "lowest_mixture_of_other_formulas": [{"formula": "VAl3", "space_group": "I4/mmm", "share_of_atoms": 0.5, "formation_energy_eV_per_atom": -0.336, "structure_is_from": "the Materials Project"}, {"formula": "VAl", "space_group": "P2_1/m", "share_of_atoms": 0.25, "formation_energy_eV_per_atom": -0.351, "structure_is_from": "OQMD"}, {"formula": "Ag", "share_of_atoms": 0.25}], "energy_above_that_mixture_meV_per_atom": 93}, "notes_on_the_results": {"notes": ["The hull is built from a list of measured and predicted phases of these elements, in the same method. Most of those were relaxed by a learned potential and then loosely by DFT, which in a few left the potential's cell as it was. Where a further search of such a phase's structure and magnetic order ended lower and lowers the hull, that result counts.", "Only some starts reach its moments, and DFT often gives such a metal moments that the real one lacks, so this one's may not be real.", "Its electrons could fill whole bands, but these overlap the next by at least 1.20 eV."]}, "run_times": {"relaxation_and_ground_state": ["The learned potential PET-OMat, first guess at the structure, which DFT may not use (4 atoms): 7 s on 4 vCPUs (AMD EPYC).", "r²SCAN single point, 15 runs: from 5 s (4 atoms, 648 k-points, light settings) to 29 s (8 atoms, 400 k-points, spin-polarised, light settings) on 4 vCPUs (AMD EPYC), summing to 2.4 min.", "r²SCAN single point (8 atoms, 1,728 k-points, spin-polarised): 12 s on 16 vCPUs (AMD EPYC).", "r²SCAN relaxation, 2 runs (4 atoms, 588 k-points, 5 steps): 9 to 10 s each on 4 vCPUs (AMD EPYC).", "r²SCAN relaxation, 3 runs: from 4 s (4 atoms, 3,468 k-points, 4 steps) to 25 s (8 atoms, 1,728 k-points, spin-polarised, 5 steps) on 16 vCPUs (AMD EPYC), summing to 39 s.", "r²SCAN single point with band energies (8 atoms, 1,728 k-points, bands at 172 k-points, spin-polarised): 22 s on 16 vCPUs (Intel Xeon).", "Together these used 31 vCPU-minutes."]}}